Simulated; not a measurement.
{"formula": "Li3Mg13", "space_group": "Amm2", "property": "optical response and colour of a metal", "method": {"name": "r²SCAN", "program": "dft", "known_error": "In our tests on 21 metals, its reflectance near 633 nm missed the measured one by 4 percentage points in the median, but by 19 to 28 in copper, TiN and AuAl₂, and in an earlier test by 38 in VN."}, "notes": ["The spectrum is that of independent particles, without local fields or spin–orbit coupling. The free electrons' damping isn't calculated, but taken as 0.1 eV. The transitions between bands are smeared by 0.1 eV, and their lifetimes, which would smooth peaks and dips, are left out.", "A reflectance is a flat surface's at normal incidence, and the colour is that of its mirror reflection in daylight. They and ε are means over polarisations. The film is free-standing and has that mean ε, and the sunlight is AM1.5G. The sphere is far smaller than the wavelength, and a value for a range is a mean over photon energy.", "The lowest plasmon is taken as the first energy at which ε₁ rises through zero with an ε₂ under 2, or under 5 if that zero is sharp. The strongest peak of energy loss can lie far higher. Over 8 eV ε₁ often grazes zero, so the plasmon can be many eV wide, and another zero could have counted. Its energy hasn't been tested against measurement."], "caution": "The crystal's structure or ground state is in some doubt; see the notes after the results.", "structure": {"cell": {"a": 6.344, "b": 10.144, "c": 10.917}, "sites": [["Li", "2a", 0, 0, 0], ["Li", "4c", 0.252, 0, 0.2546], ["Mg", "2a", 0, 0, 0.4993], ["Mg", "2b", 0.5, 0, 0.0047], ["Mg", "2b", 0.5, 0, 0.5001], ["Mg", "4c", 0.2488, 0, 0.7509], ["Mg", "4d", 0, 0.2439, 0.1701], ["Mg", "4e", 0.5, 0.2465, 0.1717], ["Mg", "8f", 0.2485, 0.2495, 0.9198]], "relaxed_in": "r²SCAN", "starting_structure": "a calculated one from the Alexandria database"}, "values": {"unscreened_plasma_energy_of_free_electrons_eV": 5.78, "least_unscreened_plasma_energy_over_polarisations_eV": 5.44, "polarisation_of_plasmon_and_onset": "along a", "lowest_plasmon_eV": 10.49, "interband_onset_eV": null, "reflectance_percent": {"450 nm": 89, "550 nm": 88, "633 nm": 87, "650 nm": 87}, "permittivity_at_633_nm": {"ε1": -30, "ε2": 13}, "interband_ε2": {"0.5 eV": 53, "0.75 eV": 31, "1 eV": 84, "1.25 eV": 71, "1.5 eV": 34, "2 eV": 12, "3 eV": 2.6, "5 eV": 0.57}, "plasmonic_quality_−ε1/ε2_at_633_nm": 2.4, "colour_CIELAB": {"L*": 95, "a*": 0, "b*": -1, "C*": 1}, "sunlight_absorbed_by_an_opaque_piece_percent": 15, "daylight_through_a_10_nm_film_percent": 23, "width_of_hyperbolic_range_eV": 0.0, "absorption_of_a_small_sphere_in_water_um2_per_um3": {"400 to 700 nm": 5.9, "700 to 1350 nm": 1.5}, "mean_interband_ε2_from_800_to_2500_nm": 55}, "ground_state": {"method": "r²SCAN", "program": "dft", "energy_above_hull_meV_per_atom": 8, "magnetic_order": "none"}, "notes_on_the_results": {"notes": ["The free electrons' plasma energy is 5.78 eV (6.1 along a, 5.4 along b and 5.8 along c). The plasmon is given for light polarised along a, where the crystal conducts best. That polarisation's ε₁ first rises through zero at 0.86 eV, but with an ε₂ of 47 that is too damped to count as a plasmon. The lowest zero that is sharp, or has little loss, is the plasmon at 10.49 eV.", "Up to 8 eV, the mean ε₂ of the transitions between bands has a local peak of 98 at 1.1 eV. For light polarised along a, the ε₂ of the transitions between bands is already over 1 at 0.3 eV, the lowest energy that is looked at, so no onset is given. But it falls under 1 higher up. Counting only energies below 5 eV, it stays there longest from 4.02 eV, and that stretch lasts up to 20 eV, as far as is looked. A clear window, in which it stays under 1 just above the plasmon, is looked for only where the plasmon lies under 5 eV.", "At 633 nm, depending on the polarisation, it reflects 88% along a, 86% along b and 88% along c, a contrast of 2 points.", "The absorption of a small sphere of it in water has no strong, clear peak between 0.5 and 5 eV, but rises to 877 μm² per μm³ by 5 eV. The sphere's plasmon needs ε₁ near −3.5 and a small ε₂.", "From 1.02 eV to 1.09 eV, ε₁ is negative for one polarisation and positive for another, and that is the widest of several such stretches. But to count as hyperbolic it has to be larger in size than ε₂ in both, and no such range is 0.05 eV wide. Within that stretch it comes nearest at 1.05 eV, where ε is −16 + 107i along a, 12 + 92i along b and −8.1 + 100i along c.", "The remaining notes are on the crystal's structure and ground state.", "The crystal's relaxation moved far from the starting structure."]}, "run_times": {"this_property": ["r²SCAN single point with independent-particle optics (16 atoms, 180 k-points, 45-point k-mesh for the optics, 171 bands, k·p interpolation between the k-points): 57 s on 16 vCPUs (Intel Xeon)."]}}